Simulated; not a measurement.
{"film": "Ni", "face": "Ni(111)", "precursor": "Ni(CH2CHCH2)Cp", "co_reactants": ["O2"], "abbreviations": {"CpH": "cyclopentadiene, C5H6", "Cp": "cyclopentadienyl, C5H5"}, "about": "A calculated cycle of thermal atomic layer deposition (ALD), in growth on one face of the film itself, so it says nothing of nucleation on another material. Its values are calculated, and use a measurement only where they say so. The precursor and the process may never have been tried, and volatility wasn't calculated. * marks an adsorbed species, (g) a gas and (s) a solid. Formulas show which atoms are joined, and no multiple bonds.", "caveat": "In rev-vdW-DF2's tests of this slab with Cl, CO and an adatom, a finer k-mesh than the energies' moved an energy of adsorption by up to 0.01 eV (0.8%), a wider cell (where the site was the same) by 0.007 eV (0.4%), and more held layers by 0.01 eV (0.6%), where the percentages are of those energies' mean size. r²SCAN+rVV10 makes the clean slab a stronger magnet than rev-vdW-DF2 does (0.81 μB an atom against 0.65), and can stand apart on it: counted from CH₄ and H₂, it puts a C atom 0.48 eV higher, against at most 0.13 on the pure metals without spin.", "series": ["Thermal ALD on Ni(111) with O2, in which the metal's precursor changes", "Thermal ALD on Ni(111) from Ni(CH2CHCH2)Cp, in which the co-reactant changes", "Thermal ALD from Ni(CH2CHCH2)Cp and O2, in which the film or its face changes"], "conditions": "Ni(CH2CHCH2)Cp at 10 Pa for 2 s, then O2 at 100 Pa for 10 s, each followed by 5 s in vacuum.", "method": {"slab": "The slab was cut from the crystal at rev-vdW-DF2's lattice (a = 3.497 Å), and is 6.1 Å thick, with its lowest 50% of atoms held. It's a magnet in rev-vdW-DF2, with up to 0.7 μB on an atom, and the learned potentials that proposed its structures take no spin.", "dft": "Plane-wave PAW DFT in our DFT code. Each adsorbed fragment and each step was calculated alone on a slab about 11 to 14 Å wide. Learned potentials proposed poses and paths, and rev-vdW-DF2 gave the structures and the adsorbates' harmonic vibrations. r²SCAN+rVV10, optB88-vdW and RPBE are single points on those. optB88-vdW is close kin to rev-vdW-DF2, so their agreement shows little. RPBE has no dispersion, and can leave a molecule unbound on those structures, which acts as a false barrier to its landing, so its kinetics means little for bulky precursors.", "network": "The steps were listed by rule: the loss of each ligand, the scissions of small fragments, chosen transfers of H and of ligands, and the ways to volatile products. A step outside that list may be faster. A metal complex or silane that any of our cycles doses is taken only in the pose in which it lands, even where a step makes it on the face. Some have a form that is lower by 0.2 to about 2 eV, so such a step can be far too slow. A larger ligand breaks down only by the one or two routes that a rough search with the learned potential PET-MAD found easiest, and takes H in one order. That choice matters: for one Ru precursor, adding other cycles' carbon fragments cut the growth 7 to 600 times, and the precursor's own deposition thousands of times.", "rates": "Harmonic transition-state theory, on the adsorbates' own modes less a saddle's lowest, with those under 50 cm⁻¹ raised to that, and ideal gases with their full entropy. There's no tunnelling, and equivalent paths count once. Diffusion and a molecule's landing in its adsorbed state are assumed to have no barrier. An atom joins or leaves a solid, with no barrier, as a bare adatom. On a flat face a lone one usually lies well above the solid, so the last ligand may leave more easily at a real step or island. A metal atom can also do so with one of the face's O, as at a kink, and in a further run with one halogen. Either can give etching, which may or may not be real. Where DFT's layers of a compound film's own elements, or of Al or Zn, gather into islands, atoms also pass straight between those and the solids, which can speed etching as well as growth, though a step's values are a lone adatom's. Other atoms first have to leave theirs.", "simulation": "Our own mean-field rate equations, with 15 sites a nm² and nothing fitted to measurements, ran from the clean face for up to 100 cycles. Residues can go on building up for thousands, so even a growth that isn't marked as still changing may later fall, or stop. By-products never return, one with a metal, Si or B but no C or H leaves no faster than its vapour pressure in that functional allows (where it isn't also a reactant, and the calculated solids and 100 Pa of O2 can make it up; RPBE's is often many powers of ten above the others', and can give false etching), and the face keeps its structure. In a cycle, residues stay on top and block the face, and a solid that their chemical potentials favour is only noted. The precursor was also run by itself, on the steps that all its cycles on this face share, and once more with its metal's carbides, nitrides, oxides and phosphides free to grow and one atomic layer of the film within reach. Any carbon of its own can also become graphite, with no barrier, in a third such run, and in no other. In those three its own O, and its N except on a nitride, are crowded as its other fragments are. No other solid has a surface of its own, so the model can miss the growth of an oxide that ends a real window. The cycles ended sooner only where they repeated exactly, or were very slow to integrate. Any others are marked as still changing if their deposit varied by over 5% plus 0.005 atoms a nm² in the last 30, unless they swing. A swing's mean can depend on the time steps. Bare foreign adatoms that are under 1e-20 a site name no solid, unless the face also holds islands of them, or bare carbon chains.", "crowding": "A fragment's binding weakens as in DFT's layers of it, or of one with the same two or more atoms other than H, and steeply beyond the densest, which a small cell can make too sharp for a large ligand. Any other, and NH3, is raised by the layer's spreading pressure times its van der Waals footprint, and if it's volatile by at most its binding. Any attraction in DFT's layers is left out, unless single atoms gather into islands. A gas with a calculated vapour pressure counts as volatile above 1e-4 Pa, a sharp switch that can itself start or stop the growth. Only this cycle's own layers lend their curves, so another cycle on this face may crowd the same fragment differently. A molecule that may lie on top of the layer takes almost no room, so one that evaporates slowly can pile up past a layer. A metal complex's saddle is raised as its reactants are, and any other by the mean of its two sides. There are no hydrogen bonds between unlike species, so NH3 and H2O are hindered too much. In 5678 of our rev-vdW-DF2 calculations of a fragment or a saddle in a layer of another, made after this rule was chosen, the mean rise was 0.52 eV, and 0.80 eV by this rule, whose mean error was 0.50 eV (77% of the rises' mean size). 40% of those layers were of O, CO, Cl or F, and 75% on pure metals. A full layer can jam, since a step's products need their whole size in it, which can give a false lack of growth. Growth can be very sensitive to those sizes: making one residue 7% smaller cut one cycle's a hundredfold, and giving fragments that differ only in H their own sizes, in place of one, moved some onsets by over 200 K, in several functionals alike. The model also assumes that H crowds only H, that bare metal atoms crowd only each other, that a co-reactant's own O, N, halogen, Si, B, Al or Zn species crowd only each other (but for O beside a halide or oxide precursor), and that all the rest crowd each other. In DFT's layers those groups do crowd each other. The assumption stands in for a real layer's defects and for reactions on top of it, so the groups' amounts can add up to more than a real face holds. One further run has a single group. Where a layer was calculated in two cells, and its lone fragment binds more strongly in the wider one than in the narrower, that gain is left out, as is any smaller repulsion."}, "checks_against_measurements": ["This model missed our pass mark against published processes (70% of each outcome right, and temperatures within 50 K, better than guessing their median and 75% in order). So did an earlier version, whose cases guided its changes. It ran at its own doses, on flat faces, and is fitted to no case, but wasn't built blind to any. Growth counted, self-limited or not, at any temperature that the paper tried, unless one foreign solid stayed favoured. The figures are rev-vdW-DF2's. Its new cases are too few for a pass. Of 6 processes that grew the metal, it grew it in 3, but all of those are just old cases with one more dose. In 6 that grew an oxide or a nitride, it grew no metal, but nothing else either. For 7 precursors, its temperatures of decomposition were a mean 219 K from the published ones (42% of the absolute temperature; +162 K with its sign), or 120 K (23%; +40 K) if their carbon can become graphite, against 85 K for guessing their median. Many of the published ones are only upper bounds, and one is disputed. On the old cases, which are no test of the changes, it grew the metal in 19 of the 24 that did (RPBE in 4, and rev-vdW-DF2 in 2 if every adsorbate crowds every other), and wrongly in 3 of the 11 that didn't. It was off by 78 K (16%; +58 K) in 18 lowest reported temperatures of growth, against 47 K for guessing, and by 267 K (50%; +255 K) in 8 of decomposition, or 126 K (24%; +37 K) with graphite, against 86 K. Temperatures outside 50 to 650 °C count as those ends, and without graphite 9 of the 15 precursors didn't decompose below 650 °C. Most of the processes that grew the metal burn the ligands of Ru, Rh or Ir, and none confirms the model's growth from a chloride, or of a silicide or an aluminide.", "The model also missed our pass mark on published processes for Co, Cu, Ni, Pt, W and four nitrides, with no silicide or aluminide among them. They were listed beforehand, but the model was then changed after runs on closely related cycles, and a few weren't calculated. In rev-vdW-DF2 it grew the metal in 13 of 15 that did (7 if every adsorbate crowds every other, and 4 in RPBE), though two of those were only a Cu precursor's own decomposition. The count stayed at 13 until more of nitrogen's steps were added, which made it 14, but that came after these results had been seen, so the gain is no test. It grew the metal in just 2 of 12 more that had been set aside as poorer tests. It grew a conducting nitride in 2 of 10 that did, and only from 450 °C. Of 28 that gave an oxide, another nitride or nothing, it wrongly grew the conductor in 11 (4 with that crowding), and nothing in 14. With O₂ or O₃ as the only co-reactant, all 12 processes of Co, Cu, Ni and W really gave oxides, but it gave the metal in 7. It was off by a mean 122 K (23% of the absolute temperature; +89 K with its sign) in 11 lowest reported temperatures of growth, most of all on the nitrides, against 79 K for guessing their median. In 11 temperatures of decomposition, many only bounds and none on Cu or Ni, it was off by 264 K (51%; +264 K), or 135 K (26%; +84 K) with graphite, against 66 K. Those figures count as 650 °C the 2 that didn't grow below that, and the 7 that didn't decompose (1 with graphite).", "Against the tabulated enthalpies of 26 whole reactions of 12 precursors (halides, carbonyls and RuO₄), for each molecule of precursor, the mean absolute error was 1.57 eV (47% of the mean size) in rev-vdW-DF2, 1.59 (47%) in r²SCAN+rVV10, 1.94 (57%) in optB88-vdW and 1.76 (52%) in RPBE. Every one was too far uphill in every method, so the methods' spread doesn't show this error. VASP repeated three of them in all but RPBE, and was a further 0.05 to 0.36 eV uphill (2% to 13% of the error). In rev-vdW-DF2, 93 differences between them of over 0.3 eV (5.1 on average) were 15% off, and 95% had the right sign. So rev-vdW-DF2 missed our pass mark (0.5 eV and 15%). For 3 that burn two precursors' ligands, the mean absolute error was 5.53 eV (8.9% of the mean size) in rev-vdW-DF2, 4.46 (7.1%) in r²SCAN+rVV10, 5.67 (9.1%) in optB88-vdW and 4.88 (7.8%) in RPBE. So rev-vdW-DF2 missed our pass mark (the same).", "Against 15 barriers of small molecules on Ru, Rh, Ir and NiAl, derived from measurements (three are those of functionals that match molecular beams, one of them RPBE), the mean absolute error was 0.41 eV (46% of the mean size) in rev-vdW-DF2, 0.50 (55%) in r²SCAN+rVV10, 0.35 (39%) in optB88-vdW and 0.16 (18%) in RPBE. On average rev-vdW-DF2 put the 7 from the gas 0.56 eV (77%) too low, the 5 splittings on the surface 0.29 eV (31%) too low and the 3 recombinations 0.28 eV (22%) too high. In rev-vdW-DF2, 29 differences between them of over 0.2 eV (0.87 on average) were 58% off, and 86% had the right sign. So rev-vdW-DF2 missed our pass mark (0.2 eV and 25%, with differences under 50% off and 85% right in sign). RPBE met it. Trends between faces are barely tested. No measured case had a halogen, a precursor or a large ligand, or was on Mo or a silicide.", "Against 9 binding energies of H, O and small molecules on Ru, Rh and Ir, derived from measurements, the mean absolute error was 0.33 eV (29% of the mean size) in rev-vdW-DF2, 0.49 (43%) in r²SCAN+rVV10, 0.33 (29%) in optB88-vdW and 0.29 (25%) in RPBE. In rev-vdW-DF2, all of them were too strong. RPBE's error is mostly that of NH₃ and two alkanes, which it binds too weakly or not at all. In rev-vdW-DF2, 7 differences between them of over 0.2 eV (0.61 on average) were 25% off, and 100% had the right sign. So rev-vdW-DF2 missed our pass mark (0.2 eV and 25%, with differences under 50% off and 85% right in sign). Trends between faces are barely tested. No measured case had a halogen, a precursor or a large ligand, or was on Mo or a compound."], "this_network": {"fragments": 94, "steps": {"with a saddle": 165, "with no saddle on their lowest proposed path": 1, "with an estimated top": 7}, "layers": 13}, "how_steps_are_given": "Each functional's list is the reaction energy and the barrier (electronic, in eV), and log10 of the rate constant per second at 200, 300 and 400 °C. All are for the bare face, and count from reactants that lie apart, so crowding changes them. A rate is the constant times each reactant's coverage, and a landing's is for one site at its dose's pressure. The bonds and the prefactor are rev-vdW-DF2's, and the prefactor goes with the electronic barrier at 300 °C. The lists of fastest steps rank only scissions, chosen transfers and desorption, and not additions or most other reverse steps, which may be faster.", "cycle": {"simulation": "rev-vdW-DF2's at 325 °C", "outcome": "self-limited growth", "its last cycle's balance for each Ni atom, to two figures, without traces but with side reactions, which an endless supply of gas can make huge": "Ni(CH2CHCH2)Cp(g) + 8.2 O2(g) → Ni(s) + 6.7 CO2(g) + 1.4 CO(g) + 3.3 H2(g) + 1.7 H2O(g)", "route": "One closed route along that cycle's net flows, for one unit of Ni. Others run beside it, so its net reaction needn't be the balance.", "net": {"reaction": "Ni(CH2CHCH2)Cp(g) + 44/5 O2(g) → Ni(s) + 8 CO2(g) + 17/5 H2(g) + 8/5 H2O(g)", "electronic energy, and free energy at 200, 300 and 400 °C with each gas at 1 bar, in eV": {"rev-vdW-DF2": [-36.63, -38.47, -38.79, -39.12], "r²SCAN+rVV10": [-36.03, -37.87, -38.19, -38.53], "optB88-vdW": [-36.8, -38.64, -38.96, -39.3], "RPBE": [-36.03, -37.87, -38.19, -38.53]}, "agreement": "The functionals agree on the sign at 300 °C, where they differ by up to 0.77 eV, or 2% of its mean size.", "by_other_methods": {"about": "Enthalpy at 298 K, partly from measurement. The gases and the solid's free atoms are in each method, in Gaussians, with rev-vdW-DF2's vibrations. The atoms condense by their elements' measured enthalpies of sublimation (CRC Handbook, 2000), and a compound forms from its elements in rev-vdW-DF2. It has no spin–orbit coupling, whose lowering of a heavy atom would put deposition further downhill. No rate or simulation uses it. Against the tabulated enthalpies of 12 reductions of gaseous halides and oxides by H₂, the mean absolute error was 0.46 eV (20% of the mean size) in ωB97M-V, 0.55 (23%) in ωB97M(2) and 0.35 (15%) in CCSD(T). So ωB97M-V missed our pass mark (0.5 eV and 15%). On the 26 reactions by which the slabs' methods were checked, the mean absolute error was 0.72 eV (21% of the mean size) in ωB97M-V, 0.85 (25%) in ωB97M(2) and 0.32 (9.4%) in CCSD(T). On the 3 that burn ligands, the mean absolute error was 1.68 eV (2.7% of the mean size) in ωB97M-V, 1.68 (2.7%) in ωB97M(2) and 0.32 (2.1%) in CCSD(T) (on the 1 that gave a value). No scored case had Rh or Ir. The double hybrid ωB97M(2) can break down on Ni and Co complexes: it gives 4.0 eV for Ni(CO)4 → Ni + 4 CO, over twice CCSD(T)'s 1.9. No scored case had Co.", "enthalpy_at_25_°C_eV": {"CCSD(T)": -38.45, "ωB97M-V": -38.79, "ωB97M(2)": -37.14}}}, "doses": [{"dose": "Ni(CH2CHCH2)Cp", "sum": "Ni(CH2CHCH2)Cp(g) + 6/5 O* → Ni(s) + CCHCCHC* + 3/5 CHCCHC* + 3/5 CO2(g) + 17/5 H2(g)", "steps": [{"step": "Ni(CH2CHCH2)Cp(g) → Ni(CH2CHCH2)(Cp)*", "rev-vdW-DF2": [-1.08, 0.0, 3.8, 3.8, 3.7], "r²SCAN+rVV10": [-1.18, 0.0, 3.8, 3.8, 3.7], "optB88-vdW": [-1.03, 0.0, 3.8, 3.8, 3.7], "RPBE": [0.55, 0.55, -6.0, -4.9, -4.1]}, {"step": "Ni(CH2CHCH2)(Cp)* → Ni(CH2CHCH2)* + (Cp)*", "rev-vdW-DF2": [-1.5, 8.1, 8.8, 9.3], "r²SCAN+rVV10": [-1.48, 0.52, 7.5, 8.3, 8.9], "optB88-vdW": [-1.55, 0.48, 8.0, 8.7, 9.2], "RPBE": [-1.3, 0.77, 4.9, 6.1, 7.0], "bonds_at_the_saddle": "Ni–C 1.99 Å", "log10_prefactor": 12.9}, {"step": "(Cp)* → CHCHCHCHCH*", "rev-vdW-DF2": [0.52, 0.9, 3.6, 5.2, 6.3], "r²SCAN+rVV10": [0.49, 0.91, 3.6, 5.1, 6.3], "optB88-vdW": [0.61, 0.97, 2.9, 4.6, 5.8], "RPBE": [0.7, 1.02, 2.4, 4.2, 5.4], "bonds_at_the_saddle": "C–C 2.04 Å", "log10_prefactor": 13.2}, {"step": "CHCHCHCHCH* → CHCHCCHCH* + H*", "rev-vdW-DF2": [-0.2, 0.35, 10.6, 11.0, 11.4], "r²SCAN+rVV10": [-0.29, 0.24, 11.8, 12.1, 12.2], "optB88-vdW": [-0.19, 0.39, 10.2, 10.7, 11.1], "RPBE": [-0.16, 0.39, 10.1, 10.7, 11.1], "bonds_at_the_saddle": "C–H 1.65 Å", "log10_prefactor": 14.1}, {"step": "CHCHCCHCH* → CHCHCCHC* + H*", "rev-vdW-DF2": [0.1, 0.72, 6.6, 7.8, 8.6], "r²SCAN+rVV10": [0.14, 0.75, 6.3, 7.5, 8.4], "optB88-vdW": [0.15, 0.77, 6.0, 7.3, 8.2], "RPBE": [0.17, 0.8, 5.7, 7.0, 7.9], "bonds_at_the_saddle": "C–H 1.79 Å", "log10_prefactor": 14.1}, {"step": "CHCHCCHC* → CCHCCHC* + H*", "rev-vdW-DF2": [0.12, 0.75, 6.4, 7.6, 8.4], "r²SCAN+rVV10": [0.19, 0.8, 5.8, 7.1, 8.0], "optB88-vdW": [0.17, 0.81, 5.8, 7.1, 8.0], "RPBE": [0.2, 0.84, 5.4, 6.8, 7.8], "bonds_at_the_saddle": "C–H 1.80 Å", "log10_prefactor": 14.2}, {"step": "Ni(CH2CHCH2)* → Ni* + CH2CHCH2*", "rev-vdW-DF2": [0.11, 0.42, 7.8, 8.5, 9.0], "r²SCAN+rVV10": [-0.05, 0.32, 8.9, 9.4, 9.8], "optB88-vdW": [0.26, 0.46, 7.4, 8.1, 8.7], "RPBE": [0.72, 0.9, 2.7, 4.3, 5.4], "bonds_at_the_saddle": "Ni–C 2.65 Å", "log10_prefactor": 12.2}, {"step": "CH2CHCH2* → CH2CHCH* + H*", "rev-vdW-DF2": [0.0, 0.55, 8.3, 9.1, 9.7], "r²SCAN+rVV10": [0.01, 0.59, 7.9, 8.8, 9.4], "optB88-vdW": [0.04, 0.6, 7.8, 8.7, 9.4], "RPBE": [0.07, 0.62, 7.5, 8.5, 9.2], "bonds_at_the_saddle": "C–H 1.75 Å", "log10_prefactor": 14.0}, {"step": "CH2CHCH* → CHCHCH* + H*", "rev-vdW-DF2": [-0.13, 0.45, 9.5, 10.1, 10.6], "r²SCAN+rVV10": [-0.06, 0.5, 8.9, 9.7, 10.3], "optB88-vdW": [-0.11, 0.49, 9.0, 9.8, 10.3], "RPBE": [-0.05, 0.51, 8.8, 9.6, 10.2], "bonds_at_the_saddle": "C–H 1.70 Å", "log10_prefactor": 14.1}, {"step": "CHCHCH* → C2H2* + CH*", "rev-vdW-DF2": [-0.28, 0.75, 5.2, 6.6, 7.6], "r²SCAN+rVV10": [-0.17, 0.81, 4.7, 6.1, 7.1], "optB88-vdW": [-0.23, 0.83, 4.5, 6.0, 7.0], "RPBE": [-0.25, 0.81, 4.7, 6.1, 7.2], "bonds_at_the_saddle": "C–C 1.98 Å", "log10_prefactor": 13.2}, {"step": "2 CH* → C2H2*", "times": "1/5", "rev-vdW-DF2": [-0.32, 0.75, 5.0, 6.5, 7.4], "r²SCAN+rVV10": [-0.52, 0.66, 6.0, 7.3, 8.1], "optB88-vdW": [-0.28, 0.78, 4.6, 6.1, 7.2], "RPBE": [-0.31, 0.78, 4.7, 6.2, 7.2], "bonds_at_the_saddle": "C–C 1.90 Å", "log10_prefactor": 13.0}, {"step": "C2H2* → CHC* + H*", "times": "6/5", "rev-vdW-DF2": [0.31, 1.13, 2.9, 4.8, 6.1], "r²SCAN+rVV10": [0.29, 1.13, 2.9, 4.8, 6.2], "optB88-vdW": [0.34, 1.17, 2.4, 4.4, 5.8], "RPBE": [0.39, 1.24, 1.7, 3.9, 5.3], "bonds_at_the_saddle": "C–H 1.77 Å", "log10_prefactor": 14.7}, {"step": "2 CHC* → CCHCHC*", "times": "3/5", "rev-vdW-DF2": [-0.29, 1.1, 1.1, 3.2, 4.6], "r²SCAN+rVV10": [-0.21, 1.11, 1.0, 3.1, 4.5], "optB88-vdW": [-0.34, 1.11, 1.0, 3.1, 4.6], "RPBE": [-0.37, 1.12, 0.9, 3.0, 4.5], "bonds_at_the_saddle": "C–C 1.98 Å", "log10_prefactor": 12.8}, {"step": "CCHCHC* + O* → CCHCHCO*", "times": "3/5", "rev-vdW-DF2": [0.28, 1.37, -0.8, 1.7, 3.5], "r²SCAN+rVV10": [0.48, 1.5, -2.2, 0.6, 2.5], "optB88-vdW": [0.19, 1.31, -0.2, 2.2, 3.9], "RPBE": [0.02, 1.25, 0.4, 2.7, 4.3], "bonds_at_the_saddle": "C–O 1.85 Å", "log10_prefactor": 13.7}, {"step": "CCHCHCO* → CHCHC* + CO*", "times": "3/5", "rev-vdW-DF2": [-0.67, 0.52, 8.0, 8.9, 9.5], "r²SCAN+rVV10": [-0.59, 0.46, 8.5, 9.4, 10.0], "optB88-vdW": [-0.57, 0.63, 6.8, 7.9, 8.7], "RPBE": [-0.63, 0.53, 7.8, 8.7, 9.4], "bonds_at_the_saddle": "C–C 1.81 Å", "log10_prefactor": 13.4}, {"step": "CHCHC* → CCHC* + H*", "times": "3/5", "rev-vdW-DF2": [0.14, 0.79, 6.0, 7.3, 8.2], "r²SCAN+rVV10": [0.15, 0.82, 5.6, 7.0, 7.9], "optB88-vdW": [0.19, 0.84, 5.3, 6.7, 7.7], "RPBE": [0.21, 0.87, 5.0, 6.5, 7.5], "bonds_at_the_saddle": "C–H 1.79 Å", "log10_prefactor": 14.2}, {"step": "CCHC* + CH* → CHCCHC*", "times": "3/5", "rev-vdW-DF2": [-0.42, 0.84, 4.1, 5.7, 6.8], "r²SCAN+rVV10": [-0.58, 0.83, 4.2, 5.8, 6.9], "optB88-vdW": [-0.39, 0.88, 3.7, 5.4, 6.5], "RPBE": [-0.42, 0.87, 3.8, 5.5, 6.6], "bonds_at_the_saddle": "C–C 1.93 Å", "log10_prefactor": 13.1}, {"step": "CO* + O* → CO2*", "times": "3/5", "rev-vdW-DF2": [1.13, 1.62, -3.8, -0.8, 1.4], "r²SCAN+rVV10": [1.22, 1.52, -2.7, 0.1, 2.1], "optB88-vdW": [1.07, 1.62, -3.7, -0.7, 1.4], "RPBE": [0.49, 1.59, -3.4, -0.5, 1.6], "bonds_at_the_saddle": "O–C 1.59 Å", "log10_prefactor": 13.5}, {"step": "CO2* → CO2(g)", "times": "3/5", "rev-vdW-DF2": [0.15, 0.15, 12.5, 12.6, 12.7], "r²SCAN+rVV10": [0.22, 0.22, 11.8, 12.0, 12.2], "optB88-vdW": [0.21, 0.21, 11.9, 12.1, 12.3], "RPBE": [-0.08, 0.0, 13.0, 13.1, 13.1], "log10_prefactor": 14.0}, {"step": "2 H* → H2*, with no saddle by assumption", "times": "17/5", "note": "Many starts of H2* fell apart as they relaxed on the learned potential PET-MAD, so the simulation lets it split and rejoin with no saddle, beside any path that has one. DFT didn't test that.", "reaction_energy_eV": {"rev-vdW-DF2": 0.82, "r²SCAN+rVV10": 0.85, "optB88-vdW": 0.79, "RPBE": 0.76}}, {"step": "H2* → H2(g)", "times": "17/5", "rev-vdW-DF2": [0.26, 0.26, 11.8, 12.2, 12.4], "r²SCAN+rVV10": [0.35, 0.35, 10.9, 11.4, 11.7], "optB88-vdW": [0.2, 0.2, 12.5, 12.7, 12.9], "RPBE": [0.0, 0.0, 13.0, 13.1, 13.1], "log10_prefactor": 14.4}, {"step": "Ni* → Ni(s)", "reaction_energy_eV": {"rev-vdW-DF2": -1.17, "r²SCAN+rVV10": -1.26, "optB88-vdW": -1.11, "RPBE": -1.05}}]}, {"dose": "O2", "sum": "CCHCCHC* + 3/5 CHCCHC* + 44/5 O2(g) → 37/5 CO2(g) + 8/5 H2O(g) + 6/5 O*", "steps": [{"step": "CCHCCHC* → CCHC* + CHC*", "rev-vdW-DF2": [0.48, 1.47, -1.6, 1.1, 3.0], "r²SCAN+rVV10": [0.52, 1.54, -2.3, 0.5, 2.5], "optB88-vdW": [0.52, 1.48, -1.6, 1.1, 2.9], "RPBE": [0.51, 1.53, -2.2, 0.6, 2.6], "bonds_at_the_saddle": "C–C 2.15 Å", "log10_prefactor": 14.0}, {"step": "CHCCHC* → CCHC* + CH*", "times": "3/5", "rev-vdW-DF2": [0.42, 1.27, -0.2, 2.1, 3.7], "r²SCAN+rVV10": [0.58, 1.41, -1.7, 0.9, 2.7], "optB88-vdW": [0.39, 1.27, -0.1, 2.1, 3.7], "RPBE": [0.42, 1.29, -0.4, 1.9, 3.6], "bonds_at_the_saddle": "C–C 1.93 Å", "log10_prefactor": 13.3}, {"step": "CCHC* → CHC* + C*", "times": "8/5", "rev-vdW-DF2": [0.23, 1.26, 0.3, 2.6, 4.2], "r²SCAN+rVV10": [0.21, 1.19, 1.1, 3.3, 4.8], "optB88-vdW": [0.25, 1.28, 0.1, 2.5, 4.1], "RPBE": [0.34, 1.33, -0.3, 2.1, 3.8], "bonds_at_the_saddle": "C–C 2.03 Å", "log10_prefactor": 13.8}, {"step": "O2(g) → O2*", "times": "44/5", "rev-vdW-DF2": [-1.67, 0.0, 5.2, 5.1, 5.1], "r²SCAN+rVV10": [-1.82, 0.0, 5.2, 5.1, 5.1], "optB88-vdW": [-1.73, 0.0, 5.2, 5.1, 5.1], "RPBE": [-0.91, 0.0, 5.2, 5.1, 5.1]}, {"step": "O2* → 2 O*, with no saddle by assumption", "times": "44/5", "note": "Many starts of O2* fell apart as they relaxed on the learned potential PET-MAD, so the simulation lets it split and rejoin with no saddle, beside any path that has one. DFT didn't test that.", "reaction_energy_eV": {"rev-vdW-DF2": -3.28, "r²SCAN+rVV10": -3.46, "optB88-vdW": -3.27, "RPBE": -3.09}}, {"step": "CHC* + O* → CHCO*", "times": "13/5", "rev-vdW-DF2": [0.09, 1.81, -5.9, -2.6, -0.2], "r²SCAN+rVV10": [0.19, 1.97, -7.6, -4.0, -1.4], "optB88-vdW": [0.12, 1.82, -6.0, -2.7, -0.3], "RPBE": [-0.1, 1.78, -5.6, -2.3, 0.0], "bonds_at_the_saddle": "C–O 1.85 Å", "log10_prefactor": 13.3}, {"step": "CHCO* → CO* + CH*", "times": "13/5", "rev-vdW-DF2": [-0.83, 0.31, 10.2, 10.8, 11.2], "r²SCAN+rVV10": [-0.58, 0.49, 8.3, 9.2, 9.8], "optB88-vdW": [-0.88, 0.3, 10.3, 10.9, 11.2], "RPBE": [-0.91, 0.24, 10.9, 11.4, 11.7], "bonds_at_the_saddle": "C–C 1.80 Å", "log10_prefactor": 13.5}, {"step": "CH* + O* → HCO*", "times": "16/5", "rev-vdW-DF2": [0.52, 1.46, -2.2, 0.5, 2.4], "r²SCAN+rVV10": [0.6, 1.5, -2.7, 0.2, 2.1], "optB88-vdW": [0.49, 1.47, -2.3, 0.4, 2.4], "RPBE": [0.38, 1.47, -2.3, 0.5, 2.4], "bonds_at_the_saddle": "C–O 1.78 Å", "log10_prefactor": 13.4}, {"step": "HCO* → CO* + H*", "times": "16/5", "rev-vdW-DF2": [-1.26, 0.21, 11.3, 11.7, 11.9], "r²SCAN+rVV10": [-1.22, 0.16, 11.8, 12.1, 12.2], "optB88-vdW": [-1.21, 0.25, 10.9, 11.3, 11.6], "RPBE": [-1.31, 0.22, 11.2, 11.6, 11.8], "bonds_at_the_saddle": "C–H 1.17 Å", "log10_prefactor": 13.5}, {"step": "C* + O* → CO*", "times": "8/5", "rev-vdW-DF2": [-1.17, 1.65, -4.0, -1.0, 1.2], "r²SCAN+rVV10": [-1.05, 1.74, -5.0, -1.8, 0.5], "optB88-vdW": [-1.19, 1.65, -4.0, -1.0, 1.2], "RPBE": [-1.51, 1.6, -3.4, -0.5, 1.6], "bonds_at_the_saddle": "C–O 1.83 Å", "log10_prefactor": 13.6}, {"step": "CO* + O* → CO2*", "times": "37/5", "values": "as above"}, {"step": "CO2* → CO2(g)", "times": "37/5", "values": "as above"}, {"step": "H* + O* → OH*", "times": "16/5", "rev-vdW-DF2": [0.22, 1.25, 1.0, 3.3, 4.9], "r²SCAN+rVV10": [0.03, 1.3, 0.5, 2.9, 4.5], "optB88-vdW": [0.19, 1.28, 0.8, 3.1, 4.7], "RPBE": [0.18, 1.23, 1.3, 3.5, 5.1], "bonds_at_the_saddle": "O–H 1.32 Å", "log10_prefactor": 14.3}, {"step": "2 OH* → H2O* + O*", "times": "8/5", "rev-vdW-DF2": [0.25, 0.59, 7.3, 8.3, 9.1], "r²SCAN+rVV10": [0.7, 0.83, 4.8, 6.2, 7.3], "optB88-vdW": [0.26, 0.58, 7.4, 8.4, 9.1], "RPBE": [-0.01, 0.44, 8.9, 9.6, 10.2], "bonds_at_the_saddle": "O–H 1.65 Å, H–O 1.02 Å", "log10_prefactor": 13.5}, {"step": "H2O* → H2O(g)", "times": "8/5", "rev-vdW-DF2": [0.44, 0.44, 10.6, 11.2, 11.6], "r²SCAN+rVV10": [0.59, 0.59, 9.0, 9.9, 10.5], "optB88-vdW": [0.46, 0.46, 10.4, 11.0, 11.5], "RPBE": [0.05, 0.05, 13.0, 13.1, 13.1], "log10_prefactor": 15.1}]}]}, "competing_reactions": {"fastest_steps_of_each_reactant_and_ligand": {"Ni(CH2CHCH2)(Cp)*": [{"step": "Ni(CH2CHCH2)(Cp)* + O* → Ni(CH2CHCH2)* + cyclo[CH(O)CHCHCHCH]*", "note": "Its top isn't a converged saddle, but is held where a learned potential's was.", "rev-vdW-DF2": [-0.42, 0.33, 8.7, 9.3, 9.7], "r²SCAN+rVV10": [-0.42, 0.27, 9.3, 9.8, 10.2], "optB88-vdW": [-0.49, 0.33, 8.7, 9.3, 9.7], "RPBE": [-0.23, 0.42, 7.7, 8.5, 9.0], "log10_prefactor": 12.2}, {"step": "Ni(CH2CHCH2)(Cp)* → Ni(cyclo[CCHCHCHCH])(CH2CHCH2)* + H*", "rev-vdW-DF2": [-1.73, 0.55, 8.1, 9.0, 9.6], "r²SCAN+rVV10": [-1.84, 0.5, 8.6, 9.3, 9.9], "optB88-vdW": [-1.71, 0.53, 8.3, 9.1, 9.7], "RPBE": [-1.18, 0.42, 9.5, 10.1, 10.6], "bonds_at_the_saddle": "C–H 1.65 Å", "log10_prefactor": 13.8}, {"step": "Ni(CH2CHCH2)(Cp)* → Ni(CH2CHCH2)* + (Cp)*", "values": "as above"}, {"step": "Ni(CH2CHCH2)(Cp)* → Ni(CH2CHCH2)Cp(g)", "rev-vdW-DF2": [1.08, 1.08, 5.5, 7.4, 8.8], "r²SCAN+rVV10": [1.18, 1.18, 4.4, 6.5, 8.0], "optB88-vdW": [1.03, 1.03, 6.1, 7.9, 9.1], "RPBE": [-0.55, 0.0, 13.0, 13.1, 13.1], "log10_prefactor": 16.9}], "O2*": [{"step": "O2* → 2 O*", "rev-vdW-DF2": [-3.28, 0.04, 12.4, 12.4, 12.5], "r²SCAN+rVV10": [-3.46, 0.01, 12.7, 12.7, 12.7], "optB88-vdW": [-3.27, 0.04, 12.3, 12.4, 12.4], "RPBE": [-3.09, 0.07, 12.0, 12.1, 12.2], "bonds_at_the_saddle": "O–O 1.51 Å", "log10_prefactor": 12.7}, {"step": "O2* → O2(g)", "rev-vdW-DF2": [1.67, 1.67, -0.8, 2.2, 4.2], "r²SCAN+rVV10": [1.82, 1.82, -2.5, 0.8, 3.1], "optB88-vdW": [1.73, 1.73, -1.4, 1.7, 3.8], "RPBE": [0.91, 0.91, 7.3, 8.9, 10.0], "log10_prefactor": 16.9}], "CH2CHCH2*": [{"step": "CH2CHCH2* → CH2CHCH* + H*", "values": "as above"}, {"step": "CH2CHCH2* + O* → CH2CHCH* + OH*", "rev-vdW-DF2": [0.22, 1.23, 1.1, 3.2, 4.7], "r²SCAN+rVV10": [0.05, 1.14, 2.0, 3.9, 5.3], "optB88-vdW": [0.23, 1.28, 0.6, 2.7, 4.3], "RPBE": [0.25, 1.26, 0.8, 2.9, 4.4], "bonds_at_the_saddle": "C–H 1.44 Å, H–O 1.28 Å", "log10_prefactor": 14.0}], "(Cp)*": [{"step": "(Cp)* → CHCHCHCHCH*", "values": "as above"}, {"step": "(Cp)* → cyclo[CCHCHCHCH]* + H*", "rev-vdW-DF2": [0.67, 1.19, 2.2, 4.2, 5.6], "r²SCAN+rVV10": [0.68, 1.25, 1.6, 3.7, 5.1], "optB88-vdW": [0.72, 1.24, 1.6, 3.7, 5.2], "RPBE": [0.74, 1.28, 1.2, 3.4, 4.9], "bonds_at_the_saddle": "C–H 1.89 Å", "log10_prefactor": 14.7}, {"step": "(Cp)* + O* → cyclo[CCHCHCHCH]* + OH*", "rev-vdW-DF2": [0.9, 1.54, -1.9, 0.7, 2.5], "r²SCAN+rVV10": [0.72, 1.34, 0.2, 2.5, 4.0], "optB88-vdW": [0.9, 1.58, -2.4, 0.3, 2.2], "RPBE": [0.92, 1.59, -2.5, 0.2, 2.2], "bonds_at_the_saddle": "C–H 1.52 Å, H–O 1.18 Å", "log10_prefactor": 14.2}]}, "the_precursor_alone": {"about": "One dose and purge of the precursor on the clean face at 400 °C, in rev-vdW-DF2's simulation.", "gases_given_off_less_taken_up_per_nm2": {"H2(g)": 6.8, "Ni(CH2CHCH2)Cp(g)": -2.2, "C2H2(g)": 0.0097}, "left_on_each_nm2": {"CCHCHC*": 2.3, "CCHCCHC*": 0.99, "CHCCHC*": 0.78}, "one_of_its_routes": "Ni(CH2CHCH2)Cp(g) → Ni(s) + 2 CCHCHC* + 3 H2(g)", "steps": [{"step": "Ni(CH2CHCH2)Cp(g) → Ni(CH2CHCH2)(Cp)*", "values": "as above"}, {"step": "Ni(CH2CHCH2)(Cp)* → Ni(cyclo[CCHCHCHCH])(CH2CHCH2)* + H*", "values": "as above"}, {"step": "Ni(cyclo[CCHCHCHCH])(CH2CHCH2)* → Ni(CH2CHCH2)* + cyclo[CCHCHCHCH]*", "note": "Its lowest proposed path only rose, with no saddle, so the barrier is a lower bound for that path.", "rev-vdW-DF2": [0.91, 0.91, 4.4, 6.0, 7.1], "r²SCAN+rVV10": [1.04, 1.04, 3.0, 5.0, 6.4], "optB88-vdW": [0.88, 0.88, 4.7, 6.4, 7.4], "RPBE": [0.62, 0.69, 6.1, 7.3, 8.2], "log10_prefactor": 14.0}, {"step": "cyclo[CCHCHCHCH]* → CHCHCHCHC*", "rev-vdW-DF2": [-0.25, 0.58, 7.0, 8.0, 8.7], "r²SCAN+rVV10": [-0.37, 0.61, 6.7, 7.7, 8.5], "optB88-vdW": [-0.23, 0.65, 6.2, 7.4, 8.2], "RPBE": [-0.17, 0.7, 5.7, 6.9, 7.8], "bonds_at_the_saddle": "C–C 1.92 Å", "log10_prefactor": 13.1}, {"step": "CHCHCHCHC* → CHCCHCHC* + H*", "rev-vdW-DF2": [-0.28, 0.75, 6.7, 7.9, 8.8], "r²SCAN+rVV10": [-0.09, 0.98, 4.2, 5.9, 7.0], "optB88-vdW": [-0.24, 0.76, 6.6, 7.8, 8.6], "RPBE": [-0.29, 0.72, 7.0, 8.2, 9.0], "bonds_at_the_saddle": "C–H 1.52 Å", "log10_prefactor": 14.5}, {"step": "CHCCHCHC* → CCHCHC* + CH*", "rev-vdW-DF2": [0.39, 1.11, 1.4, 3.4, 4.8], "r²SCAN+rVV10": [0.41, 1.06, 1.9, 3.8, 5.2], "optB88-vdW": [0.43, 1.18, 0.7, 2.8, 4.3], "RPBE": [0.55, 1.32, -0.8, 1.6, 3.3], "bonds_at_the_saddle": "C–C 1.93 Å", "log10_prefactor": 13.2}, {"step": "Ni(CH2CHCH2)* → Ni* + CH2CHCH2*", "values": "as above"}, {"step": "CH2CHCH2* → CH2CHCH* + H*", "values": "as above"}, {"step": "CH2CHCH* → CHCHCH* + H*", "values": "as above"}, {"step": "CHCHCH* → C2H2* + CH*", "values": "as above"}, {"step": "2 CH* → C2H2*", "values": "as above"}, {"step": "C2H2* → CHC* + H*", "times": "2", "values": "as above"}, {"step": "2 CHC* → CCHCHC*", "values": "as above"}, {"step": "2 H* → H2*, with no saddle by assumption", "times": "3", "values": "as above"}, {"step": "H2* → H2(g)", "times": "3", "values": "as above"}, {"step": "Ni* → Ni(s)", "values": "as above"}]}, "by_thermodynamics": {"about": "Each reactant's most favourable overall reaction by itself or with the film, whatever its rate, among the calculated solids and this network's gases, by rev-vdW-DF2's free energy at 300 °C.", "Ni(CH2CHCH2)Cp": {"reaction": "Ni(CH2CHCH2)Cp(g) → Ni(s) + 11/2 C(s) + 5/2 CH4(g)", "electronic energy, and free energy at 200, 300 and 400 °C with each gas at 1 bar, in eV": {"rev-vdW-DF2": [-4.39, -5.11, -5.25, -5.38], "r²SCAN+rVV10": [-4.53, -5.25, -5.39, -5.52], "optB88-vdW": [-4.5, -5.22, -5.36, -5.49], "RPBE": [-3.59, -4.31, -4.45, -4.57]}, "agreement": "The functionals agree on the sign at 300 °C, where they differ by up to 0.94 eV, or 18% of its mean size."}, "O2": {"reaction": "2 Ni(s) + O2(g) → 2 NiO(s)", "electronic energy, and free energy at 200, 300 and 400 °C with each gas at 1 bar, in eV": {"rev-vdW-DF2": [-2.99, -2.14, -1.96, -1.79], "r²SCAN+rVV10": [-5.02, -4.16, -3.99, -3.82], "optB88-vdW": [-3.4, -2.54, -2.37, -2.2], "RPBE": [-2.08, -1.22, -1.05, -0.88]}, "agreement": "The functionals agree on the sign at 300 °C, where they differ by up to 2.94 eV, or 126% of its mean size."}}, "decomposition_in_the_gas": {"method": "Single points in Gaussian bases in our DFT code, on PBE0-D3(BJ) structures, for the single steps that a search with the learned potential OrbMol-v2 found likeliest. Saddles have transition-state theory's rates, and bonds that break without one a ceiling, from rejoining at every collision. The rates are for 10 Pa of the vapour in 100 Pa of N2, and are forward ones alone, so less is lost where the products rejoin. Surfaces, chains and routes of several steps aren't counted, and can be far faster. Against 5 measured rates of silanes' and aluminium alkyls' eliminations at high pressure, the rates were off by a mean factor of 18.1 in ωB97M-V, 19.8 in PBE0-D3(BJ) and 86.0 in r²SCAN-D4. As free-energy barriers, in ωB97M-V, 8 differences between them of over 0.2 eV (0.68 on average) were 29% off, and 100% had the right sign. So ωB97M-V missed our pass mark (tenfold, with differences under 50% off and 85% right in sign). No transition metal's rate was checked, nor the slowing at low pressure. These rates aren't in the simulation.", "Ni(CH2CHCH2)Cp": {"fastest_at_400_°C": "Ni(CH2CHCH2)Cp → NiHCp + CH2CCH2", "doubts": ["Some of these results are doubtful; see the notes after them."], "log10 of a ceiling on the calculated channels' forward rate per second at 200, 300 and 400 °C": {"ωB97M-V": [-7.3, -2.6, 0.7], "PBE0-D3(BJ)": [-8.6, -3.6, -0.2], "r²SCAN-D4": [-12.4, -6.8, -2.9], "ωB97M(2)": [-23.1, -15.6, -10.4], "CCSD(T)": [-15.0, -8.9, -4.7]}, "notes_on_the_results": {"doubts": ["The fastest channel, Ni(CH2CHCH2)Cp → NiHCp + CH2CCH2, needs a change of spin, so its real rate may be lower by many powers of ten.", "ωB97M-V's energy of Ni(CH2CHCH2)Cp → NiHCp + CH2CCH2 is 70 kJ/mol below CCSD(T)'s 337 (both electronic), so the main value is unsure.", "The energy of Ni(CH2CHCH2)Cp → NiHCp + CH2CCH2 by ωB97M(2) lies 97 kJ/mol outside the other functionals' 267 to 313 (all electronic). Either side may be wrong."]}}, "O2": {"fastest_at_400_°C": "O2 → 2 O", "log10 of a ceiling on the calculated channels' forward rate per second at 200, 300 and 400 °C": {"ωB97M-V": [-48.3, -38.7, -32.0], "PBE0-D3(BJ)": [-49.1, -39.4, -32.5], "r²SCAN-D4": [-51.4, -41.2, -34.1], "ωB97M(2)": [-47.9, -38.4, -31.7], "CCSD(T)": [-45.8, -36.6, -30.2]}}}}, "simulated_growth": {"about": "Simulated every 25 °C. Growth is the metal's atoms a nm² in the last cycle, and counts from 0.15. It's unlimited, as in chemical vapour deposition, if it's over 30 or if a dose of the precursor by itself still deposits over a quarter as much after 200 to 1,900 s of it, on the shared steps, which lack any traps or routes that this cycle's add. That deposit may then still be changing, by tenfold or more. What one reactant deposits otherwise is named at about that share, and etching is a net loss of the metal. Such rates assume an endless supply of gas. Self-limited growth needn't be saturated, since the cycle may clear the residues that stop a reactant by itself. A window is where growth is self-limited, the metal's share of the deposit is within 9 at.% of the film's, the precursor doesn't go on depositing with its residues, and no foreign solid is named. One is named only if it's favoured at the end of every dose (in unlimited growth, of the precursor's), among the elements and the incomplete set of compounds, nearly all binary, that were calculated. The face also has to hold over one atom a nm² of each of its foreign elements, even if only in whole ligands, so a solid may be favoured within a window too. Of several, the one that gains most for each of its atoms is named, though another may be more stable. All four functionals put every checked deposition from a halide, a carbonyl or RuO4 too far uphill, by about half of its enthalpy's mean size, so a lack of growth, or etching, may be false even where they agree.", "doubt": "With O2 or O3 alone, all 12 checked published processes of Co, Cu, Ni and W gave oxides, which can't grow in these cycles, so the growth of metallic Ni is probably false. With no Hubbard U, rev-vdW-DF2 forms NiO from its elements with a static energy of -1.50 eV, 40% less in size than r²SCAN+rVV10's -2.51, so it may miss an oxide. The precursor's carbon has no sink in the model's main runs, so any that stays shuts the face, and limits the growth by assumption. A lack of deposition by the precursor alone, or a window's upper end, is therefore no sign that it's stable. In the other limit, if its carbon can also become graphite with no barrier, which may be too easy, the precursor alone first goes on depositing at 300 °C in rev-vdW-DF2. Only bare C atoms and chains become graphite, so any other fragments can jam the face, and delay that by over 100 K. NiO leaves as fast as its vapour pressure in the model allows at 550 to 650 °C in RPBE. That rate is an upper bound, and the pressure can be several powers of ten off, so any etching, onset or end of growth there is unsure. Near or below the simulated amounts of O*, DFT's layers rebuild the face or react, so their saturation is unsure, and a real face may go on reacting. Whether rev-vdW-DF2 has a window rests on which adsorbates are assumed to crowd each other.", "rev-vdW-DF2": {"outcomes": {"50 to 200 °C": "no growth of Ni, with solid C favoured", "225 °C": "self-limited growth, with solid C favoured", "250 to 650 °C": "self-limited growth"}, "°C": [100, 150, 200, 250, 300, 350, 400], "Ni in a cycle": [0, 0, 0, 2.5, 2.6, 2.7, 3.1], "Ni from the precursor alone, with no sink for its carbon": [0, 0, 0, 0, 0, 0, 0], "Ni from the precursor alone, if its residues can form solids, and its carbon graphite, with no barrier": [0, 0, 0, 0, 3.8, 17, 400], "C left in broken ligands by its first dose": [12, 14, 16, 17, 17, 17, 17], "at_200_°C_where_the_cycles_give_no_growth": {"left_on_each_nm2": {"O*": 9.5, "CHCCHC*": 2.3, "CCHCCHC*": 1.6}, "most_limiting_step": "None was confirmed. Making Ni(CH2CHCH2)* → Ni* + CH2CHCH2* ten times faster both ways raises the growth a few cycles later from 0.00043 to 0.0011, the most of 3 tried that pile up no residue, but that gain fades. Over the last 20 of 200 more cycles the mean growth is 0.00034 with that haste, and 0.00036 without. No other step was followed so long."}}, "r²SCAN+rVV10": {"°C": [100, 150, 200, 250, 300, 350, 400], "Ni in a cycle": [0, 0, 0, 2.6, 2.8, 3.0, 3.0], "Ni from the precursor alone, with no sink for its carbon": [0, 0, 0.013, 0, 0, 0, 0], "Ni from the precursor alone, if its residues can form solids, and its carbon graphite, with no barrier": [0, 0, 0.021, 2.8, 9.4, 28, 540], "C left in broken ligands by its first dose": [11, 12, 13, 17, 18, 18, 18], "at_200_°C_where_the_cycles_give_no_growth": {"left_on_each_nm2": {"O*": 12, "CHCCHC*": 2.8, "CCHCCHC*": 0.84, "NiO(CH2CHCH2)*": 0.33}, "most_limiting_step": "Ni(CH2CHCH2)* → Ni* + CH2CHCH2*, in the dose and purge of Ni(CH2CHCH2)Cp. Its barrier on the bare face is 0.32 eV. Made ten times faster both ways, it raises the growth a few cycles later from 8.7e-05 to 0.00019, the most of 25 tried that pile up no residue. Over the last 20 of 200 more cycles the mean growth is 0.00038 with that haste, and 7.8e-05 without. It makes a bare adatom, which real growth may not need."}}, "optB88-vdW": {"°C": [100, 150, 200, 250, 300, 350, 400], "Ni in a cycle": [0, 0, 0, 2.5, 2.5, 2.6, 3.1], "Ni from the precursor alone, with no sink for its carbon": [0, 0.0061, 0, 0, 0, 0, 0], "Ni from the precursor alone, if its residues can form solids, and its carbon graphite, with no barrier": [0, 0.0061, 0, 0, 2.7, 14, 260], "C left in broken ligands by its first dose": [12, 13, 16, 16, 17, 17, 17], "at_225_°C_where_the_cycles_give_no_growth": {"left_on_each_nm2": {"O*": 9.5, "CCHCCHC*": 1.9, "CHCCHC*": 1.7}, "most_limiting_step": "CCHCCHC* → CCHC* + CHC*, in the dose and purge of O2. Its barrier on the bare face is 1.48 eV. Made ten times faster both ways, it raises the growth a few cycles later from 0.013 to 2.3, the most of 50 tried that pile up no residue. Over the last 20 of 200 more cycles the mean growth is 2.3 with that haste, and 0.017 without."}}, "RPBE": {"outcomes": {"50 to 200 °C": "no growth of Ni, with solid NiO favoured", "225 to 575 °C": "no growth of Ni"}, "°C": [100, 150, 200, 250, 300, 350, 400], "Ni in a cycle": [0, 0, 0, 0, 0, 0, 0], "Ni from the precursor alone, with no sink for its carbon": [0, 0, 0, 0, 0, 0, 0], "Ni from the precursor alone, if its residues can form solids, and its carbon graphite, with no barrier": [0, 0, 0, 0, 0, 0, 0], "C left in broken ligands by its first dose": [0, 0, 0, 0, 0, 0, 0], "at_400_°C_where_the_cycles_give_no_growth": {"left_on_each_nm2": {"O*": 5.8}, "most_limiting_step": "Ni(CH2CHCH2)(Cp)* → Ni(cyclo[CCHCHCHCH])(CH2CHCH2)* + H*, in the dose and purge of Ni(CH2CHCH2)Cp. Its barrier on the bare face is 0.42 eV. Made ten times faster both ways, it raises the growth a few cycles later from 9.5e-06 to 7e-05, the most of 52 tried that pile up no residue. Over the last 20 of 200 more cycles the mean growth is 7e-05 with that haste, and 9.5e-06 without."}}, "rev-vdW-DF2, if every adsorbate crowds every other": {"50 to 325 °C": "no growth of Ni, with solid C favoured", "350 °C": "no growth of Ni, with solid NiO favoured", "375 to 450 °C": "self-limited growth, with solid C favoured", "475 to 500 °C": "no growth of Ni", "525 °C": "unlimited growth", "550 to 650 °C": "self-limited growth"}}, "one_simulated_cycle": {"about": "Cycle 3 of rev-vdW-DF2's simulation at 325 °C, on each nm². Only the largest amounts are given.", "doses": [{"dose": "Ni(CH2CHCH2)Cp", "gases_given_off_less_taken_up": {"H2(g)": 8.7, "CO(g)": 3.5, "Ni(CH2CHCH2)Cp(g)": -2.6, "CO2(g)": 0.96, "H2O(g)": 0.53}, "left_after_its_purge": {"O*": 3.5, "CHCCHC*": 3.0, "CCHCCHC*": 0.92}}, {"dose": "O2", "gases_given_off_less_taken_up": {"O2(g)": -22, "CO2(g)": 17, "H2O(g)": 3.9, "H2(g)": 0.025}, "left_after_its_purge": {"O*": 9.5}}]}, "simulated_window_up_to_400_°C": {"rev-vdW-DF2": "250 to 400 °C", "r²SCAN+rVV10": "250 to 400 °C", "optB88-vdW": "250 to 400 °C", "RPBE": "none", "agreement": "The functionals disagree on whether there is one.", "rev-vdW-DF2, if every adsorbate crowds every other": "none", "what the precursor's own deposition leaves of each window if its carbon can also become graphite with no barrier": {"rev-vdW-DF2": "250 to 275 °C", "r²SCAN+rVV10": "275 °C", "optB88-vdW": "250 to 275 °C"}, "caveat": "Within rev-vdW-DF2's window, a long dose of the precursor by itself favours solid C. It might go on decomposing on that solid, which the model can't show, so a real window may end far lower.", "solids_within_a_cycle": "At 325 °C rev-vdW-DF2 favours solid C after Ni(CH2CHCH2)Cp, by 0.93 eV an atom; and NiO after O2, by 0.39 eV an atom. The model keeps such atoms on top, for another dose to remove, so a real film may be less pure, or that solid.", "self-limited growth, without the window's other conditions": {"rev-vdW-DF2": "225 to 400 °C", "r²SCAN+rVV10": "225 to 400 °C", "optB88-vdW": "250 to 400 °C", "RPBE": "none"}}}